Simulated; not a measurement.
{"formula": "Bi2OS2", "space_group": "Cmc2_1", "property": "band gap under pressure", "method": {"name": "r²SCAN, from cells of slightly less and more volume with the shape and atoms relaxed, at 0 K", "program": "dft", "known_error": "In our tests of r²SCAN on nine mostly stiff crystals without moments, the gap's dE/d ln V was on average 1.0 eV from the measured one and its dE/dP 7 meV per GPa, though a soft crystal's error per GPa can be many times that."}, "notes": ["The slopes leave out spin–orbit coupling, which can change them.", "The remaining notes are on the crystal's structure and ground state.", "Without spin–orbit coupling, the gap in r²SCAN of a compound of Pb, Bi or Po can be far wider than the real one, as it is in PbTe and Bi₂Te₃.", "With spin–orbit coupling a gap in r²SCAN is usually too narrow, so it needn't be nearer the real one than the gap without."], "caution": "Some of these results are doubtful; see the notes after them.", "structure": {"cell": {"a": 3.924, "b": 15.401, "c": 7.515}, "sites": [["Bi", "4a", 0, 0.0577, 0], ["Bi", "4a", 0, 0.3298, 0.1389], ["O", "4a", 0, 0.1005, 0.7203], ["S", "4a", 0, 0.2989, 0.5002], ["S", "4a", 0, 0.4545, 0.8685]], "relaxed_in": "r²SCAN", "starting_structure": "a calculated one from the Alexandria database"}, "values": {"gap_slope_with_pressure_meV_per_GPa": 5.0, "gap_slope_with_log_volume_eV": -0.23, "least_direct_gap_slope_with_log_volume_eV": 0.78, "hydrostatic_bulk_modulus_GPa": 45.3}, "ground_state": {"method": "r²SCAN", "program": "dft", "energy_above_hull_meV_per_atom": 33, "band_gap_eV": 1.72, "band_gap_with_spin_orbit_eV": 1.0, "magnetic_order": "none"}, "notes_on_the_results": {"notes": ["With 2% less and more volume (steps of 0.02 in ln V), and the shape and atoms relaxed, the pressure changes by +0.96 and −0.85 GPa, which is a bulk modulus of 45.3 GPa. Each 1% of volume changes a by 0.21%, b by 0.19% and c by 0.61%.", "The r²SCAN gap changes by +2 meV when squeezed and by −7 meV when stretched, so dE/d ln V is −0.23 eV and dE/dP is 5.0 meV per GPa. The two sides differ, so that slope is rough.", "The least direct gap changes by −15 meV when squeezed and by +16 meV when stretched, so its dE/d ln V is 0.78 eV and its dE/dP is −17.3 meV per GPa.", "A slope of under 1 eV in the volume is within the method's error, so even its sign is unsure.", "The remaining notes are on the crystal's structure and ground state.", "The crystal lies 33 meV per atom above another structure of this formula, one from the Materials Project in space group P4/nmm."]}, "run_times": {"this_property": ["r²SCAN relaxation in a fixed cell, 6 runs (10 atoms, 200 k-points): from 12 s (3 steps) to 23 s (6 steps) on 16 vCPUs (AMD EPYC), summing to 1.9 min.", "r²SCAN single point with band energies, 3 runs (10 atoms, 48 k-points, bands at 29 k-points): 12 to 13 s each on 4 vCPUs (AMD EPYC), summing to 38 s.", "Together these used 32 vCPU-minutes."]}}